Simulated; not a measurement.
{"title": "First ligand exchange, on α-cristobalite SiO₂(101) with 2.4 OSiMe₃ and 2.4 OH per nm²: HfCl₄ binds at O–H and loses Cl as HCl", "sort": "first ligand exchange", "process": "Steps of this sort occur in a precursor's half-cycle of atomic layer deposition. These molecules and this surface are one of many combinations that were calculated for comparison, and need not be a working process.", "equation": "O–H* + HfCl₄ → O–HfCl₃* + HCl", "notation": "A star marks what is bound to the surface.", "surface": "α-cristobalite SiO₂(101) with 2.4 OSiMe₃ and 2.4 OH per nm²", "molecules": ["HfCl₄, hafnium tetrachloride", "HCl, hydrogen chloride"], "series": [{"series": "on several surfaces: HfCl₄ binds at X–H and loses Cl as HCl", "what_changes": "the surface", "here": "α-cristobalite SiO₂(101) with 2.4 OSiMe₃ and 2.4 OH per nm²"}, {"series": "on α-cristobalite SiO₂(101) with 2.4 OSiMe₃ and 2.4 OH per nm²: HfL₄ binds at O–H and loses L as HL", "what_changes": "the ligand L", "here": "Cl"}], "method": {"slab": "The slab was cut from the bulk crystal, with two sheets of tetrahedra. Its lowest layers are held at the bulk's places, and their cut bonds are capped with H. Its top was annealed with the learned potential PET-MAD-S 1.6, and r²SCAN+rVV10 then chose among several forms. SiMe₃ took the place of H in half of the silanols. The cell has r²SCAN+rVV10's own lattice constants. The groups are crowded, and this is one of several ways to place them. For this record DFT relaxed all but the 40 held atoms of the slab's 160 (Si₃₆C₁₂H₄₈O₆₄), in a periodic cell of 12.86 by 12.86 Å at 99° (1.63 nm²) that is 25 Å high.", "dft": "Plane-wave PAW DFT in our DFT code, with a cutoff of 540 eV (around which the plane waves fade out), the Γ point alone, Gaussian smearing of 0.01 eV and a dipole correction. Each gas is one molecule in a box, at the same cutoff. Structures were converged on r²SCAN+rVV10's own forces, to 0.03 eV/Å unless a doubt says otherwise, by our optimiser, in which a learned potential only chooses the next point. Each energy is then a single point with a search for lower electronic states, magnetic ones included. The values in HSE06-D3(BJ), rev-vdW-DF2, RPBE and ωB97M-V are such single points on r²SCAN+rVV10's structures, and not those methods' own minima or saddles. RPBE has no dispersion term, so can put a state that dispersion binds, as it does a large adsorbed molecule, far too high.", "search": "Paths were searched with the potential PET-MAD (PET-MAD-S 1.6, learned from r²SCAN without spin), with D3(BJ) added. From 2 choices of reacting atoms it relaxed 224 poses with the bonds half made, tried to climb from 32 of them to saddles, and drove the bonds from 20 other starts, and found 47 paths, repeats included. A second learned potential made 120 further searches for saddles and relaxed 200 poses of the adsorbed gas. 5 of the lowest paths were then tried in DFT. The record gives one that runs downhill from the gas if there is one, and otherwise the lowest, preferring those without side reactions. Each saddle has a negative curvature in DFT, and was followed down on both sides. A lower path, or another reaction altogether, may exist. Any barrier between the gas and the path's start wasn't searched for in DFT.", "zero_point_terms": "They are harmonic, from the vibrations of 8 atoms at and around the reacting bonds, with all the others held. Each is for r²SCAN+rVV10's own states, and needn't suit a method whose value is between others.", "warnings": "The optimiser's points go through the program's interface for dynamics, which can warn of a trajectory's energy whenever the search jumps to an unrelated structure. A real change of electronic state at a given structure shows against its single point, and is then listed as a doubt."}, "known_errors": ["This sort of step missed our check against measurements. Against 4 measured apparent activation energies, of silanes with silica's OH and of water with Al–CH₃, with zero-point terms added, r²SCAN+rVV10 was off by 0.27 eV on average (31% of their mean size), and too low in 2. On the same structures the error was 0.26 eV (30%) in HSE06-D3(BJ), 0.28 eV (33%) in rev-vdW-DF2, 0.48 eV (56%) in RPBE. Of 5 differences over 0.3 eV between those cases, r²SCAN+rVV10 had the right sign in 3, and was off by 0.45 eV (55%) on average. One reference was measured in supercritical CO₂, and one is our slope through two measured rates. No barrier of a metal precursor, or on a nitride, was checked. As a rough test of energies, one molecule's ligand exchanges in r²SCAN+rVV10 released this share of a whole cycle's measured heat, which includes the film's condensation: 72% for Al₂O₃.", "In 97 random steps of this kind, searched with one potential, a second search with twice the tries found a path more than 0.1 eV lower, or one with no barrier, in 16, where barriers averaged 0.9 eV. Three slower ones hadn't ended, and neither search can find a mechanism that wasn't among its routes.", "On our structures, mostly of non-metals, VASP's single points repeated 133 of r²SCAN+rVV10's barriers to 0.008 eV on average (1% of their mean size), and 159 reaction energies to 0.012 eV (1%). A finer k-mesh moved such values by under 0.01 eV on average (under 1%), and by 0.17 eV at most.", "Energies are electronic ones, extrapolated to no smearing, with no zero-point, thermal or entropy terms and no spin–orbit coupling. They hold for this slab and coverage, and the slab's size wasn't varied for this case."], "reacting_bonds": {"site_and_mechanism": "at an OH bonded to one Si, with that group's own hydrogen", "bonds_to_form": ["H104–Cl162", "Hf161–O100"], "bonds_to_break": ["O100–H104"], "bonds_free_to_break_or_stay": ["Hf161–Cl162"]}, "outcome": "One saddle was found on the path. The path's largest rise is from the path's start to the products apart.", "values": [{"quantity": "barrier", "definition": "The energy of the saddle less that of the path's start.", "eV": {"r²SCAN+rVV10": 0.67, "HSE06-D3(BJ)": 0.71, "rev-vdW-DF2": 0.62, "RPBE": 0.74, "ωB97M-V": 0.78}, "agreement": "The slab's 4 methods with dispersion span 0.16 eV, or 24% of r²SCAN+rVV10's value.", "zero_point_term_to_add_eV": {"r²SCAN+rVV10": -0.14}}, {"quantity": "saddle's energy from the gas", "definition": "The energy of the saddle less that of the reactants apart. It's negative where the saddle lies below the gas's level.", "eV": {"r²SCAN+rVV10": -0.3, "HSE06-D3(BJ)": -0.37, "rev-vdW-DF2": -0.11, "RPBE": 2.01, "ωB97M-V": -0.35}, "agreement": "The slab's 4 methods with dispersion agree on the sign, and span 0.26 eV, or 87% of r²SCAN+rVV10's value. RPBE, without dispersion, has the opposite sign to r²SCAN+rVV10.", "zero_point_term_to_add_eV": {"r²SCAN+rVV10": -0.1}}, {"quantity": "reverse barrier", "definition": "The energy of the saddle less that of the path's end.", "eV": {"r²SCAN+rVV10": 0.29, "HSE06-D3(BJ)": 0.3, "rev-vdW-DF2": 0.27, "RPBE": 0.26, "ωB97M-V": 0.36}, "agreement": "The slab's 4 methods with dispersion span 0.09 eV, or 31% of r²SCAN+rVV10's value.", "zero_point_term_to_add_eV": {"r²SCAN+rVV10": -0.06}}, {"quantity": "largest rise", "definition": "Each method's own largest rise from one state to a later one, between the reactants and the products, among the states that it calculated. In r²SCAN+rVV10 it's from the path's start to the products apart.", "eV": {"r²SCAN+rVV10": 0.84, "HSE06-D3(BJ)": 0.79, "rev-vdW-DF2": 0.71, "RPBE": 2.01, "ωB97M-V": 0.85}, "agreement": "The slab's 4 methods with dispersion span 0.14 eV, or 17% of r²SCAN+rVV10's value.", "zero_point_term_to_add_eV": {"r²SCAN+rVV10": -0.15}}, {"quantity": "adsorption energy", "definition": "The energy of the path's start less that of the reactants apart. It's negative where the gas binds, before it reacts. Only places near the reacting sites were searched.", "eV": {"r²SCAN+rVV10": -0.97, "HSE06-D3(BJ)": -1.08, "rev-vdW-DF2": -0.73, "RPBE": 1.27, "ωB97M-V": -1.13}, "agreement": "The slab's 4 methods with dispersion agree on the sign, and span 0.40 eV, or 41% of r²SCAN+rVV10's value. RPBE, without dispersion, has the opposite sign to r²SCAN+rVV10.", "zero_point_term_to_add_eV": {"r²SCAN+rVV10": 0.04}}, {"quantity": "reaction energy", "definition": "The energy of the products apart less that of the reactants apart. It's negative where the step releases energy. The surface after was relaxed from this path's end, and may not be in its lowest form.", "eV": {"r²SCAN+rVV10": -0.13, "HSE06-D3(BJ)": -0.29, "rev-vdW-DF2": -0.02, "RPBE": 1.4, "ωB97M-V": -0.28}, "agreement": "The slab's 4 methods with dispersion agree on the sign, and span 0.27 eV, or 208% of r²SCAN+rVV10's value. RPBE, without dispersion, has the opposite sign to r²SCAN+rVV10.", "zero_point_term_to_add_eV": {"r²SCAN+rVV10": -0.11}}, {"quantity": "reaction energy before anything leaves", "definition": "The energy of the path's end less that of the reactants apart.", "eV": {"r²SCAN+rVV10": -0.58, "HSE06-D3(BJ)": -0.66, "rev-vdW-DF2": -0.38, "RPBE": 1.75, "ωB97M-V": -0.71}, "agreement": "The slab's 4 methods with dispersion agree on the sign, and span 0.33 eV, or 57% of r²SCAN+rVV10's value. RPBE, without dispersion, has the opposite sign to r²SCAN+rVV10.", "zero_point_term_to_add_eV": {"r²SCAN+rVV10": -0.04}}, {"quantity": "desorption energy of what leaves", "definition": "The energy of the products apart less that of the path's end. It includes the surface's relaxation afterwards, and no barrier to it was searched for.", "eV": {"r²SCAN+rVV10": 0.45, "HSE06-D3(BJ)": 0.38, "rev-vdW-DF2": 0.36, "RPBE": -0.35, "ωB97M-V": 0.44}, "agreement": "The slab's 4 methods with dispersion agree on the sign, and span 0.09 eV, or 20% of r²SCAN+rVV10's value. RPBE, without dispersion, has the opposite sign to r²SCAN+rVV10.", "zero_point_term_to_add_eV": {"r²SCAN+rVV10": -0.07}}], "rate_constants": {"about": "log₁₀ of rates in s⁻¹ over one saddle at one site, by harmonic transition-state theory. Each takes its method's energies, and r²SCAN+rVV10's quantum vibrations of the atoms that the zero-point terms cover, with those under 50 cm⁻¹ raised to that. The spread is that of the methods with dispersion. It isn't the whole error, since tunnelling, other paths, anharmonic motion and the other atoms' entropy are left out. None is given where a barrier is too low for the theory, or from a molecule that the method binds by under 3kT. They haven't been checked against measurements, and aren't rates of growth or etching.", "tables": [{"of": "From the gas over the saddle. It's for a free site and an ideal gas at 1 Torr, and holds while adsorbed molecules mostly desorb again. None is given where they would mostly fill the site. The products lie above this saddle, so the whole step can be far slower.", "rates": [{"celsius": 100, "log10_per_second": {"r²SCAN+rVV10": null, "HSE06-D3(BJ)": null, "rev-vdW-DF2": 2.4, "RPBE": -26.3, "ωB97M-V": null}}, {"celsius": 200, "log10_per_second": {"r²SCAN+rVV10": 3.8, "HSE06-D3(BJ)": null, "rev-vdW-DF2": 1.9, "RPBE": -20.7, "ωB97M-V": 4.4}}, {"celsius": 300, "log10_per_second": {"r²SCAN+rVV10": 3.2, "HSE06-D3(BJ)": 3.8, "rev-vdW-DF2": 1.6, "RPBE": -17.0, "ωB97M-V": 3.7}, "spread_in_decades": 2.2}, {"celsius": 400, "log10_per_second": {"r²SCAN+rVV10": 2.8, "HSE06-D3(BJ)": 3.3, "rev-vdW-DF2": 1.5, "RPBE": -14.4, "ωB97M-V": 3.2}, "spread_in_decades": 1.8}]}, {"of": "From the path's start over the saddle. The molecule can desorb instead, so this doesn't rank gases by how readily they react. The products lie above this saddle, so the whole step can be far slower.", "rates": [{"celsius": 100, "log10_per_second": {"r²SCAN+rVV10": 5.3, "HSE06-D3(BJ)": 4.8, "rev-vdW-DF2": 6.1, "RPBE": null, "ωB97M-V": 3.9}, "spread_in_decades": 2.2}, {"celsius": 200, "log10_per_second": {"r²SCAN+rVV10": 6.9, "HSE06-D3(BJ)": 6.4, "rev-vdW-DF2": 7.5, "RPBE": null, "ωB97M-V": 5.8}, "spread_in_decades": 1.7}, {"celsius": 300, "log10_per_second": {"r²SCAN+rVV10": 7.9, "HSE06-D3(BJ)": 7.5, "rev-vdW-DF2": 8.4, "RPBE": null, "ωB97M-V": 7.0}, "spread_in_decades": 1.4}, {"celsius": 400, "log10_per_second": {"r²SCAN+rVV10": 8.6, "HSE06-D3(BJ)": 8.3, "rev-vdW-DF2": 9.0, "RPBE": null, "ωB97M-V": 7.8}, "spread_in_decades": 1.2}]}, {"of": "Backwards from the path's end over the saddle. The molecule can desorb instead, so this doesn't rank gases by how readily they react.", "rates": [{"celsius": 100, "log10_per_second": {"r²SCAN+rVV10": 9.6, "HSE06-D3(BJ)": 9.4, "rev-vdW-DF2": 9.8, "RPBE": null, "ωB97M-V": 8.5}, "spread_in_decades": 1.3}, {"celsius": 200, "log10_per_second": {"r²SCAN+rVV10": 10.2, "HSE06-D3(BJ)": 10.1, "rev-vdW-DF2": 10.4, "RPBE": null, "ωB97M-V": 9.4}, "spread_in_decades": 1.0}, {"celsius": 300, "log10_per_second": {"r²SCAN+rVV10": 10.7, "HSE06-D3(BJ)": 10.6, "rev-vdW-DF2": 10.8, "RPBE": null, "ωB97M-V": 10.0}, "spread_in_decades": 0.8}, {"celsius": 400, "log10_per_second": {"r²SCAN+rVV10": 11.0, "HSE06-D3(BJ)": 10.9, "rev-vdW-DF2": 11.1, "RPBE": null, "ωB97M-V": 10.4}, "spread_in_decades": 0.7}]}]}, "notes": ["A separate search over sites and conformers found no product of this equation alone that lies more than 0.05 eV below this path's."], "states": {"about": "All of these are r²SCAN+rVV10's, unless a key names another method. An atom's number is its place in the cell, and a bonded neighbour is any atom within about 1.3 times the sum of the covalent radii, which at a saddle can be a mere contact. Energies count from the surface before the step, with any arriving gas far away. An imaginary wavenumber is from DFT's curvature along a direction that the optimiser's model gave, so its size is a lower limit. Stiff vibrations are the harmonic ones above 1300 cm⁻¹, of the atoms around the reacting bonds alone. A slab's gap and edges are those of the whole thin slab at its k-points, surface states and underside included, so they aren't the material's own. Where a molecule has no bound empty level, its LUMO is a state of its box. The dipole is the whole cell's, and is positive where its positive end is on top.", "in_order": [{"state": "the surface before the step", "is": "a minimum", "lengths_Å": {"O100–H104": 0.96}, "stiff_vibrations_per_cm": [3831], "bonded_neighbours_Å": {"O100": "H104 0.96, Si76 1.62", "H104": "O100 0.96"}, "bader_charges_e": {"O100": -1.45, "H104": 0.62}, "gap_eV": {"r²SCAN+rVV10": 5.93, "HSE06-D3(BJ)": 6.74}, "band_edges_from_the_vacuum_eV": {"r²SCAN+rVV10": {"highest_filled": -6.86, "lowest_empty": -0.93}, "HSE06-D3(BJ)": {"highest_filled": -7.51, "lowest_empty": -0.78}}, "dipole_e_Å": 0.44}, {"state": "the arriving gas", "is": "a molecule of HfCl₄", "lengths_Å": {"Hf161–Cl162": 2.3}, "bonded_neighbours_Å": {"Hf161": "Cl163 2.30, Cl162 2.30, Cl164 2.30, Cl165 2.30", "Cl162": "Hf161 2.30"}, "bader_charges_e": {"Hf161": 2.39, "Cl162": -0.6}, "homo_lumo_gap_eV": {"r²SCAN+rVV10": 5.88, "HSE06-D3(BJ)": 6.82}}, {"state": "the path's start", "is": "a minimum", "energy_eV": -0.97, "lengths_Å": {"H104–Cl162": 2.45, "Hf161–O100": 2.29, "O100–H104": 0.97, "Hf161–Cl162": 2.37}, "stiff_vibrations_per_cm": [3622], "bonded_neighbours_Å": {"O100": "H104 0.97, Si76 1.68, Hf161 2.29", "H104": "O100 0.97", "Hf161": "O100 2.29, Cl165 2.30, Cl164 2.33, Cl163 2.37, Cl162 2.37", "Cl162": "Hf161 2.37"}, "bader_charges_e": {"O100": -1.46, "H104": 0.64, "Hf161": 2.46, "Cl162": -0.64, "sum over the atoms from the gas": -0.02}, "gap_eV": {"r²SCAN+rVV10": 4.51, "HSE06-D3(BJ)": 5.54}, "dipole_e_Å": -0.06}, {"state": "the saddle", "is": "a saddle", "energy_eV": -0.3, "lengths_Å": {"H104–Cl162": 1.41, "Hf161–O100": 2.05, "O100–H104": 1.46, "Hf161–Cl162": 2.64}, "angles_deg": {"O100–H104–Cl162": 140, "Hf161–Cl162–H104": 65, "H104–O100–Hf161": 85, "Cl162–Hf161–O100": 69}, "imaginary_wavenumber_per_cm": 429, "stiff_vibrations_per_cm": [1687], "bonded_neighbours_Å": {"O100": "Si76 1.64, Hf161 2.05", "H104": "Cl162 1.41", "Hf161": "O100 2.05, Cl165 2.30, Cl163 2.34, Cl164 2.35, Cl162 2.64", "Cl162": "H104 1.41, Hf161 2.64"}, "bader_charges_e": {"O100": -1.49, "H104": 0.48, "Hf161": 2.49, "Cl162": -0.47}, "gap_eV": {"r²SCAN+rVV10": 4.38, "HSE06-D3(BJ)": 5.41}, "dipole_e_Å": 0.15}, {"state": "the path's end", "is": "a minimum", "energy_eV": -0.58, "lengths_Å": {"H104–Cl162": 1.32, "Hf161–O100": 1.95, "O100–H104": 2.78, "Hf161–Cl162": 2.73}, "stiff_vibrations_per_cm": [2445], "bonded_neighbours_Å": {"O100": "Si76 1.62, Hf161 1.95", "H104": "Cl162 1.32", "Hf161": "O100 1.95, Cl165 2.31, Cl163 2.36, Cl164 2.38, Cl162 2.73", "Cl162": "H104 1.32, Hf161 2.73"}, "bader_charges_e": {"O100": -1.5, "H104": 0.4, "Hf161": 2.5, "Cl162": -0.38}, "gap_eV": {"r²SCAN+rVV10": 4.48, "HSE06-D3(BJ)": 5.51}, "dipole_e_Å": 0.05}, {"state": "the surface after the step", "is": "a minimum", "lengths_Å": {"Hf161–O100": 1.91}, "bonded_neighbours_Å": {"O100": "Si76 1.63, Hf161 1.91", "Hf161": "O100 1.91, Cl165 2.30, Cl164 2.33, Cl163 2.34"}, "bader_charges_e": {"O100": -1.46, "Hf161": 2.48}, "gap_eV": {"r²SCAN+rVV10": 4.57, "HSE06-D3(BJ)": 5.59}, "band_edges_from_the_vacuum_eV": {"r²SCAN+rVV10": {"highest_filled": -6.94, "lowest_empty": -2.38}, "HSE06-D3(BJ)": {"highest_filled": -7.59, "lowest_empty": -2.0}}, "dipole_e_Å": 0.29}, {"state": "the leaving gas", "is": "a molecule of HCl", "lengths_Å": {"H104–Cl162": 1.28}, "stiff_vibrations_per_cm": [2971], "bonded_neighbours_Å": {"H104": "Cl162 1.28", "Cl162": "H104 1.28"}, "bader_charges_e": {"H104": 0.29, "Cl162": -0.29}, "homo_lumo_gap_eV": {"r²SCAN+rVV10": 7.77, "HSE06-D3(BJ)": 8.29}}]}, "structures": {"about": "Positions in Å of the reacting groups and the atoms that hold them, with the vacuum along +z. The slab is periodic in its plane, so two bonded atoms may be printed a cell apart. The minima and saddles are r²SCAN+rVV10's.", "the path's start": "Si76 12.61 0.81 12.22; O100 12.49 1.49 13.76; H104 12.07 2.37 13.77; Hf161 12.10 0.63 15.84; Cl162 10.92 2.69 15.91; Cl163 14.29 -0.26 15.67; Cl164 11.87 0.19 18.12; Cl165 10.75 -0.98 14.90", "the saddle": "Si76 12.60 0.85 12.30; O100 12.50 1.46 13.82; H104 11.53 2.45 14.27; Hf161 12.27 0.63 15.67; Cl162 10.78 2.79 15.41; Cl163 14.27 -0.57 15.84; Cl164 11.85 0.92 17.97; Cl165 10.78 -1.01 15.03", "the path's end": "Si76 12.64 0.85 12.32; O100 12.61 1.42 13.84; H104 10.16 2.70 14.17; Hf161 12.28 0.68 15.61; Cl162 10.38 2.63 15.47; Cl163 14.21 -0.62 15.92; Cl164 11.86 1.21 17.90; Cl165 10.79 -0.99 15.04"}, "run_times": ["search for the step's paths with the learned potential PET-MAD and D3(BJ) (165 atoms): 5,664 s on 16 vCPUs (AMD EPYC).", "first guesses at the step's saddles with the learned potential PET-MAD and D3(BJ) (165 atoms): 489 s on 16 vCPUs (AMD EPYC).", "searches for saddles and their ends with a learned potential, and not DFT, 3 runs (165 atoms): 2 to 160 s each on one shared H100.", "turning groups about their bonds, with no energies: 5 s on 4 vCPUs (Intel Xeon).", "relaxations with a learned potential, and not DFT, 2 runs (163 to 165 atoms): 33 to 54 s each on one shared H100.", "checks of the proposed structures with the learned potential PET-MAD and D3(BJ), 2 runs (165 atoms): 181 to 601 s each on 8 vCPUs (AMD EPYC).", "r²SCAN+rVV10 relaxation in our DFT code, with the learned potential PET-MAD choosing the steps, 10 runs (160 to 165 atoms): 65 to 124 s each on 16 vCPUs (AMD EPYC, Intel Xeon).", "r²SCAN+rVV10 single point in our DFT code, with a search for lower electronic states, 13 runs (160 to 165 atoms): 98 to 158 s each on 16 vCPUs (AMD EPYC, Intel Xeon).", "r²SCAN+rVV10 relaxation of a molecule in our DFT code, with the learned potential PET-MAD choosing the steps, 2 runs (2 to 5 atoms): 15 to 17 s each on 8 vCPUs (AMD EPYC, Intel Xeon).", "r²SCAN+rVV10 single point of a molecule in our DFT code, with a search for lower electronic states, 2 runs (2 to 5 atoms): 17 to 31 s each on 8 vCPUs (AMD EPYC).", "r²SCAN+rVV10 search for saddles and their ends in our DFT code, with the learned potential PET-MAD choosing the steps (165 atoms): 1,333 s on 16 vCPUs (AMD EPYC).", "search for the lowest product with the learned potential PET-MAD and D3(BJ) (165 atoms): 731 s on 16 vCPUs (AMD EPYC).", "rev-vdW-DF2 single point of a molecule in our DFT code, with a search for lower electronic states, 2 runs (2 to 5 atoms): 12 to 22 s each on 8 vCPUs (AMD EPYC).", "RPBE single point of a molecule in our DFT code, with a search for lower electronic states, 2 runs (2 to 5 atoms): 7 to 8 s each on 8 vCPUs (AMD EPYC).", "HSE06-D3(BJ) single point of a molecule in our DFT code, with a search for lower electronic states, 2 runs (2 to 5 atoms): 23 to 24 s each on 8 vCPUs (AMD EPYC, Intel Xeon).", "ωB97M-V single point of a molecule in our DFT code, with a search for lower electronic states, 2 runs (2 to 5 atoms): 49 to 63 s each on 8 vCPUs (AMD EPYC, Intel Xeon).", "rev-vdW-DF2 single point in our DFT code, with a search for lower electronic states (160 atoms): 79 s on 16 vCPUs (AMD EPYC).", "RPBE single point in our DFT code, with a search for lower electronic states (160 atoms): 50 s on 16 vCPUs (AMD EPYC).", "HSE06-D3(BJ) single point in our DFT code, with a search for lower electronic states (160 atoms): 14 s on one H200.", "ωB97M-V single point in our DFT code, with a search for lower electronic states (160 atoms): 25 s on one H200.", "rev-vdW-DF2 single points on 4 structures in our DFT code, with a search for lower electronic states (165 atoms): 353 s on 16 vCPUs (AMD EPYC).", "RPBE single points on 4 structures in our DFT code, with a search for lower electronic states (165 atoms): 220 s on 16 vCPUs (AMD EPYC).", "HSE06-D3(BJ) single points on 4 structures in our DFT code, with a search for lower electronic states (165 atoms): 67 s on one H200.", "ωB97M-V single points on 4 structures in our DFT code, with a search for lower electronic states (165 atoms): 152 s on one H200.", "r²SCAN+rVV10 force constants by finite differences in our DFT code, 5 runs (160 to 165 atoms): 280 to 838 s each on 16 vCPUs (AMD EPYC, Intel Xeon).", "r²SCAN+rVV10 force constants by finite differences in our DFT code, 2 runs (2 to 5 atoms): 45 to 82 s each on 8 vCPUs (AMD EPYC, Intel Xeon)."]}